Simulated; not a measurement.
{"formula": "Co2TiSe3", "space_group": "P2_1/m", "property": "magnetic moments under pressure", "method": {"name": "r²SCAN+rVV10, from cells of slightly less and more volume with the shape and atoms relaxed, at 0 K", "program": "dft", "known_error": "In our tests of r²SCAN on three strongly magnetic metals, the net moment's fall with pressure was within 12% of the measured one in two of them, but three times too small in YFe₂, and in 29 crystals whose d ln m/d ln V was 1 or more, another meta-GGA found no magnetic order in half, and typically differed by a factor of two in the rest."}, "notes": ["Its molecules, chains or layers are only weakly bound to one another, so the modulus, and any slope per GPa, is rough.", "The remaining notes are on the crystal's structure and ground state.", "Without a U, r²SCAN+rVV10 can turn an insulating sulfide or selenide with moments into a metal, as r²SCAN did GaV₄S₈ in our tests, though most such metals had no gap in HSE06 either.", "r²SCAN+rVV10 can give a metal moments that are too large, or that the real one lacks, and can choose the wrong order.", "r²SCAN puts the magnetic metals Cr, Fe and Co too low in energy beside many of their compounds, so this crystal's energy above the hull may be too high."], "caution": "Some of these results are doubtful; see the notes after them.", "values": {"log_moment_slope_with_log_volume": 0.41, "hydrostatic_bulk_modulus_GPa": 29.1}, "structure": {"cell": {"a": 7.058, "b": 3.524, "c": 9.663, "beta": 103.14}, "sites": [["Co", "2e", 0.0349, 0.25, 0.4306], ["Co", "2e", 0.5896, 0.25, 0.0855], ["Ti", "2e", 0.2425, 0.25, 0.7102], ["Se", "2e", 0.5896, 0.25, 0.8363], ["Se", "2e", 0.7196, 0.25, 0.4892], ["Se", "2e", 0.9357, 0.25, 0.1748]], "relaxed_in": "r²SCAN+rVV10", "starting_structure": "a calculated one from the Alexandria database"}, "ground_state": {"method": "r²SCAN+rVV10", "program": "dft", "energy_above_hull_meV_per_atom": 93, "magnetic_order": "antiferromagnetic", "kind_of_order_is_decided_in_this_method": false}, "notes_on_the_results": {"notes": ["With 2% less and more volume (steps of 0.02 in ln V), and the shape and atoms relaxed, in the same magnetic order, the pressure changes by +0.64 and −0.52 GPa, which is a bulk modulus of 29.1 GPa. Each 1% of volume changes a by 0.56%, b by 0.15% and c by 0.42%, and the angles too.", "The integral of the spin density's size, which is 0.75 μB per atom, changes by −0.88% when squeezed and by +0.75% when stretched, so d ln m/d ln V is 0.41.", "Its elastic constants didn't settle whether the structure is mechanically stable, and these results are for it with its symmetry kept.", "The remaining notes are on the crystal's structure and ground state.", "The magnetic order is undecided, since the lowest states are too close to rank with confidence."]}, "run_times": {"this_property": ["r²SCAN+rVV10 relaxation in a fixed cell, 7 runs (24 atoms, 192 k-points, spin-polarised): from 83 s (2 steps) to 2.5 min (4 steps) on 16 vCPUs (AMD EPYC), summing to 15 min."]}}